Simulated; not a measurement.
{"formula": "FeZnGe", "space_group": "Pmmm", "property": "band gap", "method": {"name": "HSE06, without phonons or spin–orbit coupling", "program": "dft", "known_error": "In our tests HSE06 closed several narrow gaps, of up to 0.3 eV, and an optical one of 0.75 eV. A zero can also be false where the real crystal has a lower symmetry."}, "notes": ["The remaining notes are on the crystal's structure and ground state.", "r²SCAN puts the magnetic metals Cr, Fe and Co too low in energy beside many of their compounds, so one that has been made can seem unstable, most of all where that element is among its competing phases.", "r²SCAN can give a metal moments that are too large, or that the real one lacks, and can choose the wrong order."], "values": {"band_gap_eV": 0.0}, "structure": {"cell": {"a": 2.701, "b": 3.964, "c": 4.342}, "sites": [["Fe", "1a", 0, 0, 0], ["Zn", "1d", 0.5, 0, 0.5], ["Ge", "1f", 0.5, 0.5, 0]], "relaxed_in": "r²SCAN", "starting_structure": "a calculated one from the Alexandria database"}, "ground_state": {"method": "r²SCAN", "program": "dft", "energy_above_hull_meV_per_atom": 102, "band_gap_eV": 0.0, "magnetic_order": "antiferromagnetic"}, "run_times": {"this_property": ["HSE06 single point with band energies (6 atoms, 189 k-points, bands at 15 k-points, spin-polarised): 27 s on 16 vCPUs (AMD EPYC).", "HSE06 single point (6 atoms, 189 k-points, spin-polarised): 19 s on 16 vCPUs (AMD EPYC).", "Together these used 12 vCPU-minutes."]}}